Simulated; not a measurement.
{"formula": "La8CuAl2", "space_group": "C2/m", "property": "plasma frequency and Fermi velocity", "method": {"name": "r²SCAN", "program": "The DFT code and BoltzTraP2 26.3.1", "known_error": "In our tests on 28 metals, its plasma frequencies missed the measured ones by 13% in the median and were mostly too high, most of all in the magnets Fe and FeSn, at 1.7 and 2.6 times the measured."}, "notes": ["BoltzTraP2 interpolated the bands from 1332 irreducible k-points. The sums over the Fermi surface are at 300 K, without spin–orbit coupling. The plasma frequency is Drude's, unscreened. All electrons are taken to have one mean free path λ, which isn't calculated. Correlations that make electrons heavier are left out."], "structure": {"cell": {"a": 19.215, "b": 5.315, "c": 6.907, "beta": 106.41}, "sites": [["La", "4i", 0.092, 0, 0.442], ["La", "4i", 0.1557, 0, 0.9537], ["La", "4i", 0.2883, 0, 0.7308], ["La", "4i", 0.4878, 0, 0.215], ["Cu", "2a", 0, 0, 0], ["Al", "4i", 0.322, 0, 0.2883]], "relaxed_in": "r²SCAN", "starting_structure": "a calculated one from the Alexandria database"}, "values": {"plasma_frequency_eV": 2.12, "rms_fermi_velocity_1e5_m_per_s": 2.51, "resistivity_times_mean_free_path_1e-16_ohm_m2": 29.7, "lowest_plasma_frequency_eV": 1.91, "highest_plasma_frequency_eV": 2.37, "resistivity_times_mean_free_path_along_best_axis_1e-16_ohm_m2": 25.4, "resistivity_times_mean_free_path_along_worst_axis_1e-16_ohm_m2": 34.1}, "ground_state": {"method": "r²SCAN", "program": "dft", "energy_above_hull_meV_per_atom": 19, "magnetic_order": "none"}, "notes_on_the_results": {"notes": ["The plasma frequency is 2.37 eV at 9° from c, 2.04 along b and 1.91 at 9° from the normal to the bc plane, with a root mean square of 2.12. On their own k-mesh, these sums have 0.84 states per eV and atom at the Fermi level.", "The resistivity times λ is 25.4 × 10⁻¹⁶ Ω m² at 11° from c, 31.0 along b and 34.1 at 11° from the normal to the bc plane, with a harmonic mean of 29.7."]}, "run_times": {"this_property": ["r²SCAN single point with band energies, 7 runs (11 atoms, 144 k-points): from 14 s (bands at 70 k-points) to 62 s (bands at 1,332 k-points) on 16 vCPUs (AMD EPYC), summing to 3.9 min.", "BoltzTraP2, band interpolation and Boltzmann transport, 4 runs (11 atoms, 9 bands): from 3 s (70 irreducible k-points) to 10 s (1,332 irreducible k-points) on 4 vCPUs, summing to 19 s.", "Together these used 64 vCPU-minutes."]}}